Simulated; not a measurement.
{"formula": "Tl2AgMnCl6", "space_group": "I4/m", "property": "magnetocrystalline anisotropy and orbital moments", "method": {"name": "r²SCAN with spin–orbit coupling, by second variation with a local stand-in for r²SCAN's exchange–correlation kernel in the spins' response", "program": "dft", "known_error": "On 20 ferromagnetic metals in our tests, given their measured structures and orders, it had the measured easy direction for 15 and the anisotropy constant within a factor of two for 10, but another order can reverse its sign."}, "notes": ["The finest k-mesh has 1,680 points, with 140 empty bands and a smearing of 0.1 eV.", "The remaining notes are on the crystal's structure and ground state.", "r²SCAN+U+rVV10 can choose the wrong magnetic order, or give one to a crystal that really has none."], "caution": "The crystal's structure or ground state is in some doubt; see the notes after the results.", "structure": {"cell": {"a": 6.991, "c": 10.145}, "sites": [["Tl", "4d", 0, 0.5, 0.25], ["Ag", "2a", 0, 0, 0], ["Mn", "2b", 0, 0, 0.5], ["Cl", "4e", 0, 0, 0.2614], ["Cl", "8h", 0.2196, 0.2931, 0]], "relaxed_in": "r²SCAN+U+rVV10 (U = 1.7 eV on Mn)", "starting_structure": "a calculated one from the Alexandria database"}, "values": {"anisotropy_constant_MJ_per_m3": null}, "ground_state": {"method": "r²SCAN+U+rVV10", "program": "dft", "energy_above_hull_meV_per_atom": 11, "magnetic_order": "ferromagnetic"}, "notes_on_the_results": {"notes": ["None of the figures below is given as a value, since it is an oxide or a halide that comes out as a metal, which is often false and then spoils the anisotropy.", "Spin–orbit coupling is added to the collinear state by second variation. In r²SCAN the spin moments within atomic spheres are Ag −0.17, Mn 3.98 μB. This calculation leaves out the U, so its moments and gap differ from the ground state's. The net spin moment gives μ₀M = 0.19 T.", "The easiest direction comes out as [−0.68 1 0]. Spins along [1 0.68 −0.01] cost 0.0059 meV per magnetic atom more, and along c, the hardest, 0.0244. The barrier between the first two is K = 0.0038 MJ/m³, to within about 0.0017 from the k-points and their smearing.", "Orbital moments within atomic spheres, in second variation, with the spins along [−0.68 1 0] and then along [1 0.68 −0.01], and positive where parallel to the atom's spin: Ag 0.026 and 0.026; Mn −0.005 and −0.005 μB.", "The remaining notes are on the crystal's structure and ground state.", "The crystal's relaxation began in space group P-1 with 10 atoms in the primitive cell, and ended within 0.03 Å of the higher symmetry of space group I4/m.", "The crystal comes out as a metal with its U, which suits insulators: a U favours moments, and an order of charges or orbitals that would open a gap can be missed."]}, "run_times": {"this_property": ["r²SCAN single point with force-theorem magnetic anisotropy, 2 runs (10 atoms, 210 k-points, spin-polarised): 49 s and 10 min (1,680-point k-mesh for the non-self-consistent bands) on 16 vCPUs.", "pymatgen, Ewald sums of magnetic dipoles: 1 s on 4 vCPUs (Intel Xeon).", "Together these used 2.9 vCPU-hours."]}}